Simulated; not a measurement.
{"reaction": "B(NEtMe)3 → B(NHMe)(NEtMe)2 + C2H4", "what": "Loss of an alkene from NEtMe in tris(ethylmethylamino)borane, in the gas", "ligands": {"NEtMe": "ethylmethylamido", "NHMe": "methylamido"}, "about": "Each species is calculated as one uncharged molecule in vacuum, in its lowest form found, whatever its form in a real solid, liquid or vapour. Molecules are chosen to fill series, and some have never been made.", "series": ["Loss of an alkene from NEtMe in M(NEtMe)3, in the gas", "Loss of an alkene from X in BX3, in the gas", "Loss of an alkene from NEtMe in B(NEtMe)Z2, in the gas"], "method": {"program": "The DFT code, in Gaussian basis sets, with all electrons and scalar relativity (X2C).", "structures": "Shapes, conformers and spins were searched with the learned potential OrbMol-v2. The lowest few of each spin were then relaxed in PBE0-D3(BJ), which also gave the harmonic vibrations. That used x2c-TZVPPall on C and H, and the energies' basis on other atoms.", "energies": "Single points on those structures, each with a search for lower electronic states, in x2c-TZVPPall (quadruple zeta from K on) with added diffuse functions, and with no counterpoise correction. Open shells are unrestricted, and so is a singlet where that lowers it. Each species has the spin that is lowest in ωB97M-V, which is the main method. ωB97M(2) is a double hybrid.", "CCSD(T)": "On restricted Hartree–Fock orbitals, in x2c-TZVPPall, plus MP2's change on going to x2c-QZVPPall with added diffuse functions. Hf to Hg instead have cc-pwCVTZ-PP and cc-pwCVQZ-PP, with core potentials. The valence is correlated, with any shells just under it, and the rest is frozen. It isn't extrapolated to a complete basis.", "thermal_terms": "An ideal gas at 1 bar, of rigid rotors with PBE0-D3(BJ)'s unscaled harmonic vibrations. The entropy of modes under about 100 cm⁻¹ is damped by Grimme's formula. Only one conformer counts, so entropies and free energies of floppy molecules are rough. All the methods share these terms, and the spin–orbit shift.", "charges_and_bond_orders": "Intrinsic charges and spin populations come from the DFT code's own form of intrinsic atomic orbitals, and bond orders are Wiberg–Mayer indices in similar orbitals.", "spin_orbit_coupling": "Only degenerate radicals' first-order lowering is counted, from their PBE0 orbitals, or for a free atom from the DFT code's built-in PBE atom."}, "check_against_measurements": "This kind of step is unchecked, as the check had no such case. On 16 measured enthalpies of reductive elimination (of H2, CH4, SiH4 or a halogen, mostly from groups 13 and 14), ωB97M-V is off by a mean of 11 kJ/mol (3.7%), and passes the marks that were set beforehand.", "check_of_the_search": "Of 139 random reactions that were searched again, with 2.5 times the effort and other random starts, 0 of 263 species and 2 of 32 saddles came out over 4 kJ/mol lower. The largest fall in a barrier was 41 kJ/mol (13%). The reaction enthalpies moved by a mean of 0.1 kJ/mol (0.04%). That leaves out 1 whose repeat hadn't ended.", "products_less_reactants": {"enthalpy_at_298_K_kJ_per_mol": {"ωB97M-V": 76.2, "PBE0-D3(BJ)": 88.4, "r²SCAN-D4": 80.4, "ωB97M(2)": 78.6, "CCSD(T)": 73.5}, "agreement": "The 5 values agree on its sign. They span 15 kJ/mol, or 19% of ωB97M-V's.", "its_parts_kJ_per_mol": {"ωB97M-V electronic energy": 86.5, "spin–orbit shift": 0.0, "PBE0-D3(BJ) zero-point energy": -14.0, "heating to 298 K": 3.7}, "PBE0-D3(BJ)_entropy_at_298_K_J_per_mol_K": 182, "ωB97M-V_Gibbs_energy_at_1_bar_kJ_per_mol": {"298 K": 22, "500 K": -16, "700 K": -54}, "D3(BJ)_dispersion's_part_of_PBE0's_value_kJ_per_mol": 15.3}, "barrier": {"path": "One step, in the reactant's spin, in which a hydrogen moves from the alkyl group's second carbon to the ligand's donor atom, whose bond to that group breaks. No other mechanism was searched, and one may be faster.", "search": "It's the lowest found in 48 tries with the learned potential OrbMol-v2, refined in PBE0-D3(BJ). Only the potential's own saddle, which lies close by, was followed downhill to both sides.", "check_against_measurements": "This kind of step is unchecked, as the check had no such case. A check on 9 measured activation energies (of β-hydride elimination from alkyls of B, Al and Ga, and of the decay of SiH4, Si2H6 and GeH4) missed its marks, as only 5 gave a saddle in PBE0. With ωB97M-V added for such saddles, 9 of the same cases give one, and ωB97M-V is off by a mean of 10 kJ/mol (6.3%), and most on Si2H6, whose saddle lies under its products. Its changes between like molecules are 83% off, and too few are clear for a verdict.", "from_the_separate_reactants_to_the_saddle_without_tunnelling": {"enthalpy_at_298_K_kJ_per_mol": {"ωB97M-V": 290.0, "PBE0-D3(BJ)": 286.9, "r²SCAN-D4": 282.1, "ωB97M(2)": 291.0, "CCSD(T)": 289.2}, "agreement": "The 5 values agree on its sign. They span 9 kJ/mol, or 3% of ωB97M-V's.", "its_parts_kJ_per_mol": {"ωB97M-V electronic energy": 303.6, "spin–orbit shift": 0.0, "PBE0-D3(BJ) zero-point energy": -13.0, "heating to 298 K": -0.5}, "PBE0-D3(BJ)_entropy_at_298_K_J_per_mol_K": 6, "ωB97M-V_Gibbs_energy_at_1_bar_kJ_per_mol": {"298 K": 288, "500 K": 287, "700 K": 286}, "D3(BJ)_dispersion's_part_of_PBE0's_value_kJ_per_mol": -2.7}, "saddle_in_PBE0-D3(BJ)": {"imaginary_wavenumber_cm⁻¹": 642, "breaking": [{"bond": "C–H", "length_Å": 1.774, "order": 0.24}, {"bond": "N–C", "length_Å": 1.575, "order": 0.82}], "forming": [{"bond": "N–H", "length_Å": 1.112, "order": 0.59}], "moving_hydrogen's_intrinsic_charge_e": 0.29, "centre's_intrinsic_charge_e": 0.38, "atoms_Å": "B 0.000 0.000 0.000; C -1.041 -3.184 1.311; C 0.156 -2.311 1.371; N 0.042 -1.513 0.019; C 0.807 -2.146 -1.059; H -0.833 -4.244 1.175; H -0.955 -2.004 -0.010; H -1.752 -3.025 2.119; H 1.137 -2.793 1.360; H 0.144 -1.552 2.155; H 1.878 -2.047 -0.885; H 0.535 -3.205 -1.085; H 0.558 -1.686 -2.016; C -3.332 0.038 -0.387; C -2.152 -0.107 -1.331; N -0.958 0.582 -0.867; C -0.878 1.953 -1.314; H -3.554 1.088 -0.185; H -3.120 -0.464 0.559; H -4.226 -0.421 -0.814; H -2.408 0.290 -2.319; H -1.944 -1.170 -1.475; H -1.027 1.996 -2.397; H -1.631 2.602 -0.853; H 0.105 2.366 -1.099; C 3.326 0.960 0.624; C 2.157 0.241 1.280; N 0.865 0.734 0.849; C 0.535 2.037 1.378; H 3.324 2.027 0.853; H 3.287 0.847 -0.461; H 4.273 0.548 0.978; H 2.232 0.335 2.370; H 2.220 -0.823 1.059; H 1.109 2.854 0.926; H -0.523 2.246 1.237; H 0.736 2.052 2.455"}}, "rates": {"method": "Transition-state theory for this one path, with no tunnelling or recrossing. It's capped where the step or its reverse would outrun the collisions of hard spheres 5 Å across. It's the forward rate alone, in the high-pressure limit, so a small molecule at a reactor's pressure can be far slower, and a surface far faster. The rates aren't checked against measurements, and an error of 10 kJ/mol changes one 8-fold at 300 °C. The methods share their entropies, whose error can be tenfold too, and isn't in the spread.", "200 °C": {"log10_of_the_rate_per_s": {"ωB97M-V": -18.7, "PBE0-D3(BJ)": -18.4, "r²SCAN-D4": -17.8, "ωB97M(2)": -18.8, "CCSD(T)": -18.6}, "spread_across_methods_in_powers_of_ten": 1.0, "in_ωB97M-V": {"set_by": "the saddle", "ΔH_kJ_per_mol": 290, "log10_of_the_prefactor_of_exp(−ΔH/RT)_per_s": 13.3}}, "300 °C": {"log10_of_the_rate_per_s": {"ωB97M-V": -13.1, "PBE0-D3(BJ)": -12.8, "r²SCAN-D4": -12.3, "ωB97M(2)": -13.1, "CCSD(T)": -13.0}, "spread_across_methods_in_powers_of_ten": 0.8, "in_ωB97M-V": {"set_by": "the saddle", "ΔH_kJ_per_mol": 290, "log10_of_the_prefactor_of_exp(−ΔH/RT)_per_s": 13.4}}, "400 °C": {"log10_of_the_rate_per_s": {"ωB97M-V": -9.1, "PBE0-D3(BJ)": -8.8, "r²SCAN-D4": -8.4, "ωB97M(2)": -9.1, "CCSD(T)": -9.0}, "spread_across_methods_in_powers_of_ten": 0.7, "in_ωB97M-V": {"set_by": "the saddle", "ΔH_kJ_per_mol": 290, "log10_of_the_prefactor_of_exp(−ΔH/RT)_per_s": 13.4}}}, "species": [{"species": "B(NEtMe)3", "name": "tris(ethylmethylamino)borane", "formula": "C9H24BN3", "spin": "singlet", "starts_relaxed": {"by the learned potential": 48, "by DFT, until clearly higher": 2}, "in_PBE0-D3(BJ)": {"bonds_to_the_centre": [{"ligand": "NEtMe", "count": 3, "distances_Å": {"B–N": 1.437}, "bond_order": 1.12, "relaxed_force_constant_N_per_m": 522, "ligand's_intrinsic_charge_e": -0.12}], "angles_degrees": {"N–B–N": [120]}, "centre's_charge_e": {"intrinsic": 0.35, "Bader": 2.24}, "dipole_moment_D": 0.03, "highest_filled_level_eV": -5.83, "orbital_gap_eV": 5.58, "zero_point_energy_kJ_per_mol": 891.3, "entropy_at_298_K_J_per_mol_K": 534, "strongest_harmonic_infrared_bands_[cm⁻¹,km/mol]": [[1318, 217], [1467, 324], [1534, 301], [2976, 210], [2991, 306]], "atoms_Å": "B 0.000 0.000 0.000; C -1.037 -3.088 1.459; C 0.193 -2.249 1.144; N 0.052 -1.436 -0.040; C -0.030 -2.179 -1.270; H -1.258 -3.803 0.664; H -1.912 -2.448 1.591; H -0.886 -3.656 2.379; H 1.065 -2.912 1.045; H 0.391 -1.589 1.989; H 0.814 -2.876 -1.352; H -0.949 -2.772 -1.365; H 0.014 -1.497 -2.118; C -3.258 1.019 -1.045; C -2.043 0.211 -1.478; N -0.795 0.717 -0.958; C -0.407 2.001 -1.480; H -3.213 2.048 -1.404; H -3.331 1.043 0.045; H -4.173 0.572 -1.440; H -2.008 0.177 -2.577; H -2.164 -0.815 -1.133; H -0.415 1.987 -2.578; H -1.063 2.822 -1.164; H 0.604 2.242 -1.155; C -0.001 1.857 3.048; C 0.323 1.962 1.565; N 0.767 0.719 0.979; C 2.045 0.257 1.454; H 0.873 1.577 3.638; H -0.778 1.108 3.217; H -0.361 2.816 3.429; H 1.085 2.742 1.418; H -0.571 2.289 1.034; H 2.038 -0.049 2.508; H 2.372 -0.597 0.863; H 2.800 1.048 1.352"}}, {"species": "B(NHMe)(NEtMe)2", "name": "bis(ethylmethylamino)(methylamino)borane", "formula": "C7H20BN3", "spin": "singlet", "starts_relaxed": {"by the learned potential": 44, "by DFT, until clearly higher": 2}, "in_PBE0-D3(BJ)": {"bonds_to_the_centre": [{"ligand": "NHMe", "count": 1, "distances_Å": {"B–N": 1.429}, "bond_order": 1.15, "relaxed_force_constant_N_per_m": 541, "ligand's_intrinsic_charge_e": -0.12}, {"ligand": "NEtMe", "count": 2, "distances_Å": {"B–N": 1.434}, "bond_order": 1.13, "relaxed_force_constant_N_per_m": 529, "ligand's_intrinsic_charge_e": -0.12}], "angles_degrees": {"N–B–N": [119, 121]}, "centre's_charge_e": {"intrinsic": 0.37, "Bader": 2.25}, "dipole_moment_D": 0.49, "highest_filled_level_eV": -5.76, "orbital_gap_eV": 5.54, "zero_point_energy_kJ_per_mol": 743.2, "entropy_at_298_K_J_per_mol_K": 497, "strongest_harmonic_infrared_bands_[cm⁻¹,km/mol]": [[1536, 168], [1553, 263], [2988, 178], [3000, 177], [3048, 117]], "atoms_Å": "B 0.000 0.000 0.000; C -0.884 2.370 0.440; N -0.527 1.033 0.835; H -0.827 2.457 -0.645; H -0.228 3.138 0.870; H -1.911 2.613 0.731; H -0.787 0.800 1.777; C -0.930 -2.015 2.666; C -1.330 -1.768 1.217; N -0.244 -1.369 0.353; C 0.629 -2.447 -0.031; H -0.176 -2.800 2.746; H -1.794 -2.325 3.259; H -0.513 -1.113 3.119; H -2.102 -0.997 1.178; H -1.787 -2.682 0.813; H 1.495 -2.057 -0.563; H 1.003 -2.994 0.842; H 0.125 -3.176 -0.681; C 3.093 1.091 -1.448; C 1.629 1.467 -1.268; N 0.745 0.329 -1.187; C 0.639 -0.439 -2.400; H 3.263 0.548 -2.379; H 3.716 1.988 -1.472; H 3.431 0.461 -0.622; H 1.527 2.045 -0.349; H 1.325 2.126 -2.095; H 0.400 0.216 -3.248; H 1.557 -0.982 -2.660; H -0.163 -1.170 -2.308"}}, {"species": "C2H4", "name": "ethylene", "formula": "C2H4", "smiles": "C=C", "spin": "singlet"}], "run_times": ["search over shapes, conformers and spins, with the learned potential OrbMol-v2, 3 runs (6 to 37 atoms): 14 to 288 s each on 4 vCPUs (AMD EPYC).", "PBE0-D3(BJ) relaxations and vibrations, in the DFT code, 2 runs (31 to 37 atoms): 177 to 252 s each on 16 vCPUs (AMD EPYC).", "single points in four functionals, with PBE0's charges and bond orders, in the DFT code, 3 runs (31 to 37 atoms): 148 to 185 s each on 16 vCPUs (AMD EPYC).", "PBE0-D3(BJ) relaxations and vibrations, in the DFT code (6 atoms): 10 s on 4 vCPUs (AMD EPYC).", "single points in four functionals, with PBE0's charges and bond orders, in the DFT code (6 atoms): 17 s on 4 vCPUs (AMD EPYC).", "CCSD(T) in a triple-zeta basis, and MP2 in a quadruple-zeta one, in the DFT code, 3 runs (31 to 37 atoms): 37 to 63 s each on one H200.", "CCSD(T) in a triple-zeta basis, and MP2 in a quadruple-zeta one, in the DFT code (6 atoms): 5 s on 4 vCPUs (AMD EPYC).", "search for the saddle point, with the learned potential OrbMol-v2 (37 atoms): 1,301 s on 4 vCPUs (AMD EPYC).", "PBE0-D3(BJ) saddle search and vibrations, in the DFT code (37 atoms): 136 s on 16 vCPUs (AMD EPYC)."]}